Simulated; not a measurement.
{"material": "amorphous Hf₀.₇Al₀.₃O₁.₈₅ on monolayer WSe₂", "family": "amorphous insulators on monolayer channels", "design": {"channel": "WSe2", "host": "Hf", "guest": "Al", "share": 0.3, "nitrogen": 0}, "what": "one periodic stack of amorphous Hf₀.₇Al₀.₃O₁.₈₅ and monolayer WSe₂, with two interfaces", "formula": "Al14Hf32W12H8O89Se24", "method": "A stack is periodic, with one perfect trigonal prismatic sheet of 12 formula units between the two faces of a film of the insulator. The film was melted and quenched alone by the learned potential PET-MAD, with every mass set to 25 u, and four hydrogens on each face, which extra anions balance (two H₂O in an oxide). Restraints kept it within 21 Å, the anions apart, and each hydrogen on an anion near its face. That potential, with D3's dispersion, laid the sheet on the film and set the stack's height. Then r²SCAN+rVV10 relaxed its atoms for up to about eight steps at Γ, and r²SCAN at one other k-point lined up the sheet and the film's middle by the potentials at their atoms. The insulator's edges are medians over 6 cells of the glass alone, which PET-MAD quenched and r²SCAN relaxed. They are from PBE0 with 1/ε∞ of exact exchange, in one snapshot of PET-MAD's zero-point and 300 K vibrations. The sheet is cut from the 2H crystal, as r²SCAN+rVV10 relaxes that. Its edges are the free sheet's in HSE06, each moved as spin–orbit coupling moves r²SCAN's. The code is our DFT code, but for the crystal, the spin–orbit shifts and the glass's ε∞, which are VASP's.", "check_against_measurements": {"summary": "This method failed its check, against 20 barriers for holes by photoemission on MoS₂ and WS₂ of one or more layers. A change of insulator was 1.31 eV off (root mean square), where 0.5 was allowed and predicting no change gives 1.28. The values were 1.0 eV off, and the worst, one each of TiO₂ and ZnO, 2.5 eV. Three changes of channel on silica were 0.95 eV off, against 0.57. Six conduction edges by internal photoemission were from 0.4 eV too low to 1.4 eV too high. These figures are from before hydrogen was tethered to the anions in the melt. The channel's gap, which the barrier for electrons subtracts, is unchecked, as are the density, the permittivity and the bonds.", "properties": {}}, "caveats": ["The barriers rest on the dipoles of the film's faces, which the potential and the assumed amount of hydrogen set, and the standard errors leave that out. The potential feels no long-range field, and nothing keeps a film unpolarised. So a stack's barriers are for the film's middle, between faces whose own can differ by 2 eV. An insulator that is grown on a sheet may meet it quite differently, and its screening of the sheet's gap isn't included.", "A stack has a gap if r²SCAN gives it over 0.3 eV at its one k-point. The others are averaged in, and the mean is unsound if they are the majority.", "By our own rule, a cell is partly crystallised if its cations' strongest Bragg peak is over half a perfect crystal's. Glassy ones have 0.15 to 0.4 of it, and some lie between.", "The hybrid's gaps of these glasses can miss those of real films by about 2 eV either way. Silica's is 9.9 eV against a measured 8.9 (Afanas'ev and Stesmans, 2000).", "The quick quench leaves defects in some films, such as molecules of water, or silicon with under four anions."], "this_stack": {"electron_barrier_ev": 1.707, "hole_barrier_ev": 2.906, "r2scan_gap_at_one_k_point_ev": 2.283}, "mean_of_all_stacks": {"electron_barrier_ev": 1.638, "hole_barrier_ev": 2.976, "percent_with_a_gap": 100.0}, "partly_crystallised": false, "strongest_bragg_peak_of_the_cations": 0.226, "closest_pair_across_without_hydrogen": {"atoms": "Se–O", "angstrom": 3.07}, "hydrogens_on_no_anion": 0, "oxygens_with_two_or_more_hydrogens": 1, "quench_ps": 14.4, "structure_from_learned_potential": {"lattice_angstrom": [[11.424, 0.0, 0.0], [-5.712, 9.894, 0.0], [0.0, 0.0, 26.012]], "sites_fractional": [["W", 0.1443, 0.6647, 0.0627], ["Se", 0.8104, 0.3294, 0.0001], ["Se", 0.8106, 0.3301, 0.1273], ["W", 0.3106, 0.9959, 0.063], ["Se", 0.9764, 0.6625, 0.9991], ["Se", 0.9775, 0.6632, 0.1271], ["W", 0.1441, 0.1621, 0.0629], ["Se", 0.8105, 0.829, 0.9992], ["Se", 0.8111, 0.8295, 0.1275], ["W", 0.3107, 0.497, 0.0632], ["Se", 0.977, 0.1626, 0.9993], ["Se", 0.9765, 0.1617, 0.1261], ["W", 0.4774, 0.8299, 0.0633], ["Se", 0.1441, 0.4966, 0.9991], ["Se", 0.144, 0.4986, 0.1261], ["W", 0.4759, 0.3285, 0.0635], ["Se", 0.1441, 0.9957, 0.999], ["Se", 0.1443, 0.9961, 0.1271], ["W", 0.6435, 0.664, 0.0636], ["Se", 0.3106, 0.3296, 0.9993], ["Se", 0.3095, 0.3292, 0.1272], ["W", 0.8094, 0.9948, 0.0632], ["Se", 0.4773, 0.6632, 0.9993], ["Se", 0.4765, 0.6632, 0.1276], ["W", 0.6432, 0.1619, 0.0634], ["Se", 0.3116, 0.8302, 0.9988], ["Se", 0.3106, 0.83, 0.1273], ["W", 0.8104, 0.4971, 0.0636], ["Se", 0.4777, 0.1633, 0.9992], ["Se", 0.4767, 0.162, 0.1269], ["W", 0.9776, 0.8296, 0.0632], ["Se", 0.6422, 0.4964, 0.0006], ["Se", 0.6423, 0.4959, 0.1268], ["W", 0.9776, 0.3303, 0.0631], ["Se", 0.6439, 0.9961, 0.9992], ["Se", 0.6438, 0.996, 0.1274], ["O", 0.1632, 0.8348, 0.5258], ["Al", 0.1404, 0.6424, 0.3028], ["O", 0.5503, 0.0694, 0.5064], ["O", 0.1129, 0.548, 0.7266], ["O", 0.4582, 0.9024, 0.6853], ["O", 0.9264, 0.4871, 0.8133], ["O", 0.3149, 0.3946, 0.5022], ["O", 0.0047, 0.7849, 0.6843], ["Hf", 0.2863, 0.7512, 0.7238], ["O", 0.7557, 0.3416, 0.5492], ["Hf", 0.2386, 0.0505, 0.7304], ["O", 0.5312, 0.3748, 0.4673], ["O", 0.9411, 0.2794, 0.7065], ["O", 0.524, 0.6304, 0.4746], ["O", 0.7327, 0.7664, 0.5368], ["Hf", 0.9913, 0.8354, 0.5006], ["Hf", 0.7507, 0.1647, 0.3305], ["Hf", 0.4936, 0.3438, 0.7413], ["O", 0.8705, 0.9521, 0.8064], ["O", 0.0294, 0.5672, 0.5751], ["O", 0.7382, 0.8586, 0.3647], ["O", 0.7882, 0.6474, 0.616], ["O", 0.5492, 0.0239, 0.3065], ["O", 0.4297, 0.5371, 0.3754], ["Hf", 0.6699, 0.5961, 0.4784], ["O", 0.2883, 0.5984, 0.5342], ["O", 0.5418, 0.6636, 0.6253], ["O", 0.7554, 0.4754, 0.9011], ["O", 0.8369, 0.6911, 0.3327], ["O", 0.0563, 0.0518, 0.7213], ["Hf", 0.0236, 0.4585, 0.4152], ["Hf", 0.6176, 0.824, 0.68], ["Al", 0.1606, 0.8955, 0.3074], ["O", 0.2102, 0.4682, 0.6265], ["O", 0.841, 0.7792, 0.44], ["Hf", 0.8181, 0.6413, 0.6918], ["O", 0.1822, 0.5633, 0.3521], ["O", 0.0014, 0.4856, 0.2786], ["Hf", 0.8352, 0.5232, 0.5765], ["O", 0.7051, 0.9403, 0.4823], ["Hf", 0.823, 0.9655, 0.5526], ["O", 0.6155, 0.4989, 0.5526], ["O", 0.1674, 0.4021, 0.4335], ["Hf", 0.8452, 0.5223, 0.299], ["O", 0.309, 0.2037, 0.7846], ["O", 0.9698, 0.0171, 0.4913], ["O", 0.1801, 0.6432, 0.4477], ["Hf", 0.0094, 0.9385, 0.6478], ["Hf", 0.8342, 0.9693, 0.4232], ["Hf", 0.557, 0.9599, 0.4461], ["Hf", 0.3385, 0.5851, 0.4533], ["O", 0.3552, 0.2541, 0.3147], ["O", 0.0985, 0.9974, 0.3251], ["Al", 0.2369, 0.4255, 0.5601], ["Al", 0.7565, 0.7727, 0.7951], ["O", 0.8745, 0.169, 0.2798], ["Hf", 0.9985, 0.3952, 0.7726], ["O", 0.8715, 0.5043, 0.66], ["O", 0.8166, 0.6686, 0.7709], ["O", 0.0538, 0.7279, 0.2871], ["O", 0.8496, 0.1946, 0.8031], ["O", 0.0162, 0.1306, 0.4039], ["Hf", 0.493, 0.1788, 0.2952], ["O", 0.3698, 0.9138, 0.5814], ["Al", 0.3854, 0.8832, 0.3018], ["Al", 0.0104, 0.334, 0.2937], ["O", 0.3571, 0.9457, 0.4485], ["O", 0.9275, 0.3189, 0.3586], ["O", 0.2828, 0.2439, 0.4116], ["Al", 0.4432, 0.6417, 0.7737], ["Al", 0.6552, 0.6506, 0.5861], ["O", 0.3583, 0.4625, 0.2501], ["O", 0.7922, 0.814, 0.6843], ["Hf", 0.6518, 0.6664, 0.3469], ["Hf", 0.386, 0.4899, 0.6588], ["O", 0.6361, 0.378, 0.7904], ["O", 0.779, 0.5304, 0.2309], ["O", 0.5054, 0.2902, 0.2343], ["Hf", 0.4329, 0.0389, 0.6446], ["O", 0.2071, 0.6968, 0.645], ["O", 0.4388, 0.7758, 0.4217], ["Hf", 0.2226, 0.7155, 0.5678], ["O", 0.2537, 0.8365, 0.3516], ["O", 0.1615, 0.3404, 0.318], ["Al", 0.9136, 0.703, 0.3945], ["Hf", 0.1647, 0.1816, 0.3489], ["O", 0.7903, 0.134, 0.5538], ["O", 0.6667, 0.5478, 0.4038], ["Hf", 0.0482, 0.4939, 0.6512], ["Hf", 0.3451, 0.0155, 0.5182], ["O", 0.4696, 0.1779, 0.5713], ["O", 0.7144, 0.0643, 0.3992], ["Hf", 0.433, 0.3221, 0.5351], ["O", 0.632, 0.1393, 0.6277], ["O", 0.3578, 0.3828, 0.594], ["Al", 0.222, 0.8, 0.4194], ["O", 0.0984, 0.2924, 0.7882], ["O", 0.4092, 0.4798, 0.7924], ["Hf", 0.8147, 0.1409, 0.6402], ["O", 0.9268, 0.3647, 0.4765], ["O", 0.9789, 0.8973, 0.5733], ["O", 0.6865, 0.9297, 0.6143], ["Hf", 0.926, 0.1069, 0.7489], ["O", 0.3077, 0.3384, 0.7094], ["O", 0.2246, 0.0195, 0.6526], ["Hf", 0.4855, 0.361, 0.3891], ["O", 0.5811, 0.4957, 0.6927], ["Al", 0.6407, 0.1717, 0.5587], ["O", 0.9359, 0.327, 0.6088], ["O", 0.0975, 0.3472, 0.2261], ["O", 0.5823, 0.4742, 0.3128], ["Al", 0.923, 0.3058, 0.5385], ["O", 0.7564, 0.0239, 0.7095], ["O", 0.3121, 0.7154, 0.2775], ["O", 0.4142, 0.6508, 0.705], ["O", 0.9419, 0.0721, 0.622], ["O", 0.6155, 0.7625, 0.7669], ["O", 0.7125, 0.308, 0.301], ["O", 0.9291, 0.5591, 0.3817], ["O", 0.322, 0.9879, 0.2753], ["O", 0.072, 0.8147, 0.4268], ["O", 0.5346, 0.7003, 0.2943], ["O", 0.2646, 0.1378, 0.5078], ["O", 0.4434, 0.1674, 0.706], ["O", 0.0771, 0.293, 0.5346], ["O", 0.521, 0.2169, 0.3714], ["Al", 0.4509, 0.3867, 0.2666], ["O", 0.8698, 0.6355, 0.5114], ["O", 0.7332, 0.6852, 0.8548], ["Hf", 0.1449, 0.2284, 0.47], ["O", 0.3387, 0.7048, 0.7898], ["O", 0.2449, 0.891, 0.749], ["Hf", 0.7803, 0.5233, 0.8285], ["Al", 0.2624, 0.3293, 0.7757], ["Hf", 0.3298, 0.548, 0.3142], ["H", 0.0522, 0.2657, 0.2055], ["H", 0.5448, 0.716, 0.2579], ["H", 0.6944, 0.4491, 0.2225], ["H", 0.1958, 0.3765, 0.2295], ["H", 0.6985, 0.6882, 0.8881], ["H", 0.8565, 0.9822, 0.8393], ["H", 0.7832, 0.4241, 0.9219], ["H", 0.7556, 0.167, 0.7989]]}, "structure_after_r2scan": {"lattice_angstrom": [[11.424, 0.0, 0.0], [-5.712, 9.894, 0.0], [0.0, 0.0, 26.012]], "sites_fractional": [["W", 0.0921, 0.6538, 0.0641], ["Se", 0.7587, 0.3188, 0.0022], ["Se", 0.7588, 0.3198, 0.1295], ["W", 0.2589, 0.9862, 0.0642], ["Se", 0.9247, 0.6528, 0.0003], ["Se", 0.9269, 0.6543, 0.129], ["W", 0.0921, 0.1523, 0.0645], ["Se", 0.758, 0.819, 0.0006], ["Se", 0.7588, 0.8189, 0.1291], ["W", 0.2585, 0.4865, 0.0648], ["Se", 0.925, 0.1528, 0.0008], ["Se", 0.9251, 0.152, 0.1287], ["W", 0.4252, 0.8194, 0.0648], ["Se", 0.0919, 0.486, 0.0004], ["Se", 0.0926, 0.4892, 0.1287], ["W", 0.426, 0.3189, 0.0647], ["Se", 0.0919, 0.986, 0.0002], ["Se", 0.0925, 0.9859, 0.1288], ["W", 0.5913, 0.6526, 0.065], ["Se", 0.2592, 0.3197, 0.0005], ["Se", 0.2597, 0.3189, 0.1283], ["W", 0.758, 0.9856, 0.0649], ["Se", 0.4251, 0.6527, 0.0006], ["Se", 0.4248, 0.6528, 0.1293], ["W", 0.5911, 0.1518, 0.0653], ["Se", 0.2594, 0.8198, 0.0001], ["Se", 0.2582, 0.8198, 0.1288], ["W", 0.7591, 0.4875, 0.0653], ["Se", 0.4263, 0.153, 0.0003], ["Se", 0.4239, 0.1512, 0.129], ["W", 0.9256, 0.8194, 0.0646], ["Se", 0.592, 0.4866, 0.0009], ["Se", 0.5913, 0.4862, 0.1291], ["W", 0.9265, 0.3203, 0.0653], ["Se", 0.5918, 0.986, 0.0008], ["Se", 0.5915, 0.9854, 0.1295], ["O", 0.1771, 0.8363, 0.5252], ["Al", 0.1514, 0.6409, 0.299], ["O", 0.5637, 0.0709, 0.5073], ["O", 0.1268, 0.5523, 0.7273], ["O", 0.4747, 0.9054, 0.6852], ["O", 0.9371, 0.4894, 0.8132], ["O", 0.3283, 0.3966, 0.5013], ["O", 0.0204, 0.7903, 0.6833], ["Hf", 0.3012, 0.7545, 0.7234], ["O", 0.77, 0.3454, 0.5495], ["Hf", 0.2527, 0.0546, 0.7297], ["O", 0.546, 0.3774, 0.467], ["O", 0.9521, 0.2856, 0.7062], ["O", 0.5375, 0.6304, 0.4755], ["O", 0.7491, 0.77, 0.5362], ["Hf", 0.0049, 0.8374, 0.5004], ["Hf", 0.7627, 0.1662, 0.3302], ["Hf", 0.5067, 0.3471, 0.741], ["O", 0.8832, 0.9537, 0.8052], ["O", 0.0439, 0.572, 0.5756], ["O", 0.7553, 0.8614, 0.3641], ["O", 0.8012, 0.651, 0.6158], ["O", 0.563, 0.0257, 0.3059], ["O", 0.4386, 0.5386, 0.3752], ["Hf", 0.6846, 0.5981, 0.4778], ["O", 0.3015, 0.6011, 0.5334], ["O", 0.557, 0.6673, 0.6248], ["O", 0.7466, 0.4713, 0.8997], ["O", 0.8487, 0.6923, 0.332], ["O", 0.0705, 0.0563, 0.7211], ["Hf", 0.0371, 0.4626, 0.4145], ["Hf", 0.6318, 0.8276, 0.6791], ["Al", 0.1763, 0.8986, 0.3073], ["O", 0.2244, 0.4724, 0.6256], ["O", 0.8563, 0.7813, 0.4395], ["Hf", 0.8347, 0.6475, 0.6912], ["O", 0.1914, 0.5642, 0.3497], ["O", 0.0109, 0.4851, 0.2767], ["Hf", 0.8489, 0.5267, 0.5768], ["O", 0.7197, 0.9441, 0.4823], ["Hf", 0.8355, 0.9689, 0.5516], ["O", 0.6296, 0.5012, 0.5525], ["O", 0.1799, 0.4049, 0.4328], ["Hf", 0.8544, 0.5211, 0.2989], ["O", 0.3232, 0.2068, 0.7841], ["O", 0.9832, 0.0198, 0.4908], ["O", 0.1956, 0.6467, 0.4455], ["Hf", 0.0257, 0.9455, 0.6467], ["Hf", 0.8478, 0.9724, 0.4226], ["Hf", 0.5723, 0.9648, 0.4463], ["Hf", 0.3534, 0.5865, 0.4522], ["O", 0.3688, 0.2577, 0.3146], ["O", 0.1137, 0.9994, 0.3259], ["Al", 0.2514, 0.4294, 0.5594], ["Al", 0.7695, 0.7744, 0.7949], ["O", 0.887, 0.1693, 0.2804], ["Hf", 0.0104, 0.3981, 0.7728], ["O", 0.8866, 0.5096, 0.66], ["O", 0.8292, 0.6709, 0.7702], ["O", 0.0683, 0.7309, 0.2878], ["O", 0.864, 0.1976, 0.8032], ["O", 0.0295, 0.1337, 0.4034], ["Hf", 0.5054, 0.1807, 0.2949], ["O", 0.3818, 0.9165, 0.582], ["Al", 0.3988, 0.8859, 0.3009], ["Al", 0.0219, 0.3359, 0.2938], ["O", 0.3716, 0.948, 0.449], ["O", 0.9388, 0.3222, 0.3583], ["O", 0.2953, 0.2471, 0.4112], ["Al", 0.4572, 0.6438, 0.7727], ["Al", 0.6692, 0.6539, 0.5851], ["O", 0.3695, 0.4627, 0.2498], ["O", 0.8072, 0.8184, 0.6838], ["Hf", 0.6651, 0.6691, 0.3455], ["Hf", 0.4008, 0.4923, 0.6582], ["O", 0.6504, 0.382, 0.7891], ["O", 0.7866, 0.5341, 0.2318], ["O", 0.518, 0.291, 0.2341], ["Hf", 0.4481, 0.0418, 0.6448], ["O", 0.2222, 0.7, 0.6452], ["O", 0.4572, 0.7796, 0.4233], ["Hf", 0.2365, 0.7179, 0.5678], ["O", 0.2729, 0.8451, 0.3518], ["O", 0.1728, 0.3416, 0.3176], ["Al", 0.9302, 0.7092, 0.393], ["Hf", 0.1782, 0.184, 0.3483], ["O", 0.8042, 0.1386, 0.5538], ["O", 0.6752, 0.5521, 0.4031], ["Hf", 0.063, 0.497, 0.6516], ["Hf", 0.359, 0.0181, 0.5182], ["O", 0.4843, 0.1818, 0.5711], ["O", 0.7291, 0.0663, 0.399], ["Hf", 0.4468, 0.3252, 0.5342], ["O", 0.6459, 0.1416, 0.6274], ["O", 0.3729, 0.3882, 0.5929], ["Al", 0.2374, 0.8048, 0.4186], ["O", 0.1115, 0.2954, 0.7863], ["O", 0.4235, 0.4809, 0.7899], ["Hf", 0.8299, 0.1459, 0.6398], ["O", 0.9406, 0.3687, 0.476], ["O", 0.994, 0.9, 0.573], ["O", 0.7009, 0.9331, 0.6135], ["Hf", 0.9398, 0.1104, 0.7489], ["O", 0.3183, 0.3385, 0.7079], ["O", 0.239, 0.0257, 0.652], ["Hf", 0.4977, 0.3633, 0.3887], ["O", 0.591, 0.4969, 0.6915], ["Al", 0.6539, 0.1758, 0.5588], ["O", 0.9511, 0.3316, 0.6084], ["O", 0.1038, 0.3414, 0.2255], ["O", 0.5941, 0.4751, 0.3128], ["Al", 0.9367, 0.3104, 0.5381], ["O", 0.7726, 0.0283, 0.7086], ["O", 0.3249, 0.7183, 0.2763], ["O", 0.4264, 0.6523, 0.7043], ["O", 0.9562, 0.0767, 0.6213], ["O", 0.6294, 0.7641, 0.7658], ["O", 0.7248, 0.3097, 0.3005], ["O", 0.9391, 0.5612, 0.3815], ["O", 0.3355, 0.99, 0.2741], ["O", 0.0871, 0.8182, 0.426], ["O", 0.5466, 0.7026, 0.2938], ["O", 0.2787, 0.1402, 0.5075], ["O", 0.457, 0.1707, 0.7054], ["O", 0.0912, 0.2973, 0.5341], ["O", 0.5348, 0.2198, 0.3713], ["Al", 0.464, 0.3889, 0.2657], ["O", 0.8848, 0.6385, 0.5117], ["O", 0.7483, 0.6895, 0.8545], ["Hf", 0.1574, 0.2309, 0.4694], ["O", 0.3555, 0.7097, 0.7891], ["O", 0.2611, 0.8958, 0.7479], ["Hf", 0.7913, 0.5259, 0.8286], ["Al", 0.2749, 0.3303, 0.7743], ["Hf", 0.3416, 0.5497, 0.313], ["H", 0.0551, 0.2517, 0.2107], ["H", 0.5598, 0.7289, 0.2582], ["H", 0.7052, 0.4515, 0.2215], ["H", 0.202, 0.371, 0.2282], ["H", 0.7135, 0.6897, 0.8881], ["H", 0.8808, 0.9828, 0.8398], ["H", 0.7468, 0.404, 0.9217], ["H", 0.7686, 0.1665, 0.8037]]}, "definitions": "The barrier for holes is the channel's valence edge less the insulator's, and that for electrons is the insulator's conduction edge less the channel's. By our own rule, the glass's valence edge passes over one filled level for every 20 anions, which in oxides usually puts it 0.2 to 0.7 eV under the highest, and with nitrogen can put it further. Its conduction edge passes over up to as many empty levels that are spread over fewer than ten atoms.", "run_times": ["r²SCAN and HSE06 on the channel in our DFT code, 2 runs (3 to 12 atoms): 24 to 45 s each on 16 vCPUs (AMD EPYC, Intel Xeon).", "melt, quench and vibrations of the glass with PET-MAD, 6 runs (114 atoms): 2,317 to 2,909 s each on 4 vCPUs (AMD EPYC).", "r²SCAN relaxation of the glass in our DFT code, 6 runs (114 atoms): 196 to 564 s each on 16 vCPUs (AMD EPYC, Intel Xeon).", "levels of the glass in our DFT code, once with HSE06 and twice with dielectric-dependent PBE0, 6 runs (114 atoms): 466 to 752 s each on 16 vCPUs (AMD EPYC).", "melt and quench of the film with PET-MAD, 16 runs (143 atoms): 2,256 to 2,747 s each on 4 vCPUs (AMD EPYC).", "relaxation of the sheet on the film with PET-MAD and D3, 16 runs (179 atoms): 626 to 831 s each on 4 vCPUs (AMD EPYC).", "r²SCAN+rVV10 relaxation of the stack in our DFT code, 16 runs (179 atoms): 113 to 204 s each on 16 vCPUs (AMD EPYC, Intel Xeon)."]}